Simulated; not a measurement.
{"formula": "HoCuGe", "space_group": "P6_3/mmc", "property": "electric field gradients and quadrupole couplings", "method": {"name": "r²SCAN", "program": "our DFT code", "known_error": "In our tests on 74 crystals, 83 quadrupole couplings of various elements lay typically 10% from the measured ones, and within 25% four times in five, though small ones can be far off."}, "notes": ["The gradients are for atoms at rest. Vzz is the tensor's principal value of largest size. A coupling is the size of eQVzz/h, for the isotope's tabulated quadrupole moment Q (Stone, IAEA, INDC(NDS)-0833, 2021).", "In our tests on five metals of lanthanides with 4f in the core, each relaxed in both codes, our DFT code's and VASP's gradients at atoms other than the lanthanide and Pt differed by up to a quarter, and small ones and their asymmetries by more.", "Any hyperfine field from the 4f moments of Ho is left out.", "The remaining notes are on the crystal's structure and ground state.", "Ho is calculated as trivalent, with its 4f electrons held in the core, so their moment and levels are left out. Its PAW file is pslibrary's, regenerated with an added f projector that was set by agreement with VASP."], "caution": "Some of these results are doubtful; see the notes after them.", "values": {"sites": {"Ho": {"Vzz_1e21_V_per_m2": null}, "Cu": {"Vzz_1e21_V_per_m2": 6.87, "asymmetry": 0.0, "Vzz_axis": "along c", "isotope": "63Cu", "quadrupole_coupling_size_MHz": 36.5, "highest_NQR_line_MHz": 18.3}, "Ge": {"Vzz_1e21_V_per_m2": 0.6, "asymmetry": 0.0, "isotope": "73Ge", "quadrupole_coupling_size_MHz": 2.85, "highest_NQR_line_MHz": 0.476}}}, "structure": {"cell": {"a": 4.169, "c": 7.443}, "sites": [["Ho", "2a", 0, 0, 0], ["Cu", "2c", "1/3", "2/3", 0.25], ["Ge", "2d", "1/3", "2/3", 0.75]], "relaxed_in": "r²SCAN", "starting_structure": "a calculated one from the Materials Project"}, "ground_state": {"method": "r²SCAN", "program": "our DFT code", "energy_above_hull_meV_per_atom": 0, "magnetic_order_without_4f_moments": "none"}, "notes_on_the_results": {"notes": ["In 10²¹ V/m², Vzz comes out as −2.51 (asymmetry 0.00) at Ho. That isn't given as a value, since the 4f electrons are frozen as a round shell, which leaves out their own gradient.", "By Löwdin's projections, Cu's d orbitals hold 9.70 electrons, and dxy + dx²−y² − (dxz + dyz)/2 − dz² is −0.06, with z along the axis of Vzz. These counts move charge from anions to cations, so they compare only between sites with like neighbours, and to about 0.03 electron. A positive imbalance makes Vzz more positive, but uneven p orbitals, which aren't counted, often outweigh it.", "At Ge, a coarser mesh of k-points may change the gradient by up to a quarter, or by 0.04 × 10²¹ V/m² where it is small."]}, "run_times": {"this_property": ["Our DFT code, r²SCAN single point with electric field gradients (6 atoms, 4,400 k-points): 14 s on 16 vCPUs (AMD EPYC).", "Our DFT code, r²SCAN single point with electric field gradients (6 atoms, 2,025 k-points): 22 s on 4 vCPUs (AMD EPYC).", "Our DFT code, r²SCAN single point (6 atoms, 1,008 k-points): 20 s on 4 vCPUs (AMD EPYC).", "Together these used 6.5 vCPU-minutes."]}}